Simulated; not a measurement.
{"formula": "Cs3RbTe2O8", "space_group": "P-3m1", "property": "spin–orbit splittings at the band edges", "method": {"name": "r²SCAN with spin–orbit coupling", "program": "dft", "known_error": "In our tests on 11 semiconductors with no atom heavier than tellurium, r²SCAN's split-off energies were typically 5% under the measured ones (in Carrier and Wei, arXiv:cond-mat/0403409), while its gaps are usually too narrow, and its spin splittings have had only one test against measurement (Sakano et al., arXiv:1205.3005)."}, "notes": ["The bands, and so the gap, were made self-consistent with spin–orbit coupling, with no atom moved.", "The crystal has an inversion, which with time reversal keeps every level twofold, so no band's spins are split.", "The remaining notes are on the crystal's structure and ground state.", "The gap in r²SCAN is typically 20 to 30% too narrow, by our tests."], "values": {"r²SCAN_gap_without_the_coupling_eV": 3.76, "r²SCAN_gap_with_the_coupling_eV": 3.75, "valence_top_at": "Γ", "conduction_bottom_at": "Γ", "valence_spin_splitting_meV": 0, "valence_spin_splitting_coefficient_α_eV_Å": 0, "conduction_spin_splitting_meV": 0, "conduction_spin_splitting_coefficient_α_eV_Å": 0}, "structure": {"cell": {"a": 6.641, "c": 8.495}, "sites": [["Cs", "1a", 0, 0, 0], ["Cs", "2d", "1/3", "2/3", 0.3373], ["Rb", "1b", 0, 0, 0.5], ["Te", "2d", "1/3", "2/3", 0.791], ["O", "2d", "1/3", "2/3", 1.0044], ["O", "6i", 0.1858, 0.8142, 0.7114]], "relaxed_in": "r²SCAN", "starting_structure": "a calculated one, made by putting other elements into a structure from the Materials Project or the Crystallography Open Database and relaxing it with the learned potential PET-OMat"}, "ground_state": {"method": "r²SCAN", "program": "dft", "energy_above_hull_meV_per_atom": 0, "magnetic_order": "none"}, "notes_on_the_results": {"notes": ["Without the coupling, neither edge is a threefold level that lies clear of the other bands, so no split-off energy is given."]}, "run_times": {"this_property": ["r²SCAN+SOC single point with band energies (14 atoms, 36 k-points, with a search for the band edges over many further k-points): 7 s on 16 vCPUs (AMD EPYC)."]}}